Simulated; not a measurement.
{"formula": "Ru3Sn7", "space_group": "Im-3m", "property": "relaxed structure and ground state", "method": {"name": "OFR2", "program": "VASP 6.6.1", "in_general": "The crystal is relaxed with density functional theory in VASP, a plane-wave PAW code, using OFR2, a meta-GGA functional that takes the density's Laplacian in place of the orbitals' kinetic energy, with spin. DFT starts from a learned potential's guess (PET-MAD or PET-OMat) where that lies near the starting structure, and from the starting structure too where the guess goes far. A few collinear magnetic orders are tried wherever a moment survives, and the relaxation keeps the starting symmetry unless such an order lowers it. All this is at 0 K, for perfectly ordered crystals, without zero-point energy, spin–orbit coupling, a Hubbard U or long-range dispersion forces. VASP gives the energies, forces and stresses, and our own optimiser moves the atoms and the cell, with the stress corrected for the finite cutoff. In our tests 14 of 17 magnets with up to four atoms gave a result, for 4 to 38 core-hours each, and most larger ones hadn't after three hours on 16 CPUs. Its stress missed its energy's slope by enough to move the volumes of elemental H, Mn and Fe by 4 to 5%, and its forces on Zr were noisy by up to 0.08 eV/Å. Two elements that it doesn't take here converged in it to energies that seem too low by over 0.1 eV per atom, and a compound could do the same.", "caveats": ["In our tests this functional took one or more elements, which it isn't run on, to energies that seem too low by over 0.1 eV per atom. A compound could do the same."]}, "values": {"volume_Å3_per_atom": 20.46, "density_g_per_cm3": 9.21, "formation_energy_eV_per_atom": -0.188, "band_gap_eV": 0.0, "magnetic_order": "none"}, "structure": {"cell": {"a": 9.354}, "sites": [["Ru", "12e", 0.345, 0, 0], ["Sn", "12d", 0.25, 0, 0.5], ["Sn", "16f", 0.1607, 0.1607, 0.1607]], "relaxed_in": "OFR2", "starting_structure": "a measured one from the Crystallography Open Database", "before_relaxation": {"space_group": "Im-3m", "cell": {"a": 9.353}, "sites": [["Ru", "12e", 0.3451, 0, 0], ["Sn", "12d", 0.25, 0, 0.5], ["Sn", "16f", 0.1611, 0.1611, 0.1611]]}}, "measured": ["Measured at an unlisted temperature: a = 9.353 Å (Eriksson and Lanner, Acta Crystallographica E, 2001; COD 2200583). The relaxed volume is the same. In the measured cell, the relaxed fractional coordinates put every atom within 0.01 Å of its measured place."], "notes_on_the_results": {"notes": ["Relaxed Ru₃Sn₇: space group Im-3m, 20 atoms in the primitive cell, 20.46 Å³ per atom, 9.21 g/cm³", "Neighbours: Ru has 8 Sn (4 at 2.74 and 4 at 2.75 Å) and 1 Ru at 2.90 Å. Sn1 has 4 Ru at 2.75 Å and 4 Sn at 3.31 Å. Sn2 has 3 Ru at 2.74 Å and 4 Sn (1 at 2.89 and 3 at 3.01 Å).", "Formation energy: −0.188 eV per atom, from hcp Ru (space group P6_3/mmc) and grey Sn (space group Fd-3m).", "Magnetism: no moments. No lower state came from starting with parallel spins.", "Band gap (OFR2): none, so it is a metal. The density of states at the Fermi level, averaged over about 0.1 eV, is 0.41 per eV per atom."]}, "run_times": {"this_calculation": ["VASP, OFR2 single point, 3 runs (20 atoms, light settings): from 12 min (4×4×4 k-mesh) to 18 min (4×4×4 k-mesh, spin-polarised) on 4 vCPUs (AMD EPYC), summing to 44 min.", "VASP, OFR2 single point, 2 runs (20 atoms): 6.0 min (4×4×4 k-mesh) and 8.4 min (5×5×5 k-mesh) on 16 vCPUs (AMD EPYC).", "The learned potential PET-OMat, finite-difference Hessian to precondition DFT's relaxation (20 atoms): 7 s on 4 vCPUs (Intel Xeon).", "VASP, OFR2 relaxation (20 atoms, 3×3×3 k-mesh, 3 steps): 8.6 min on 16 vCPUs (AMD EPYC).", "VASP, OFR2 single point with band energies (20 atoms, 5×5×5 k-mesh, bands at 32 k-points): 16 min on 16 vCPUs (AMD EPYC).", "Together these used 13 vCPU-hours."]}}